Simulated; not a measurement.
{"formula": "La6OsO12", "space_group": "R-3", "property": "refractive index and optical absorption", "method": {"name": "r²SCAN by independent particles, moved to HSE06's gap, without excitons, local fields, phonons or spin–orbit coupling", "program": "dft", "known_error": "We have no test on magnets, and in our tests on 54 other crystals with direct gaps over 1.2 eV, it missed the refractive index measured below the gap by 3% on average."}, "notes": ["Spin–orbit coupling, which is left out, may change the gap and this spectrum.", "The onsets share the error of HSE06's gap. In our one test on a magnet of a 4d or 5d metal HSE06's gap was about 2 eV wider than the measured one, and in 44 magnetic insulators of 3d metals it missed by 0.7 eV on average.", "Coordinates of k are in the reciprocal axes of the conventional cell.", "The remaining notes are on the crystal's structure and ground state.", "The magnetic orders were compared without spin–orbit coupling, which is strong on Os, and can change which is lowest.", "r²SCAN can choose the wrong magnetic order, or give one to a crystal that really has none."], "caution": "Some of these results are doubtful; see the notes after them.", "values": {"refractive_index_at_long_wavelengths": 2.15, "electronic_permittivity": 4.63, "refractive_index_at_589_nm": 2.18, "refractive_index_at_589_nm_by_polarisation": {"across c": 2.2, "along c": 2.14}, "birefringence_at_long_wavelengths": 0.134, "birefringence_at_589_nm": 0.134, "abbe_number": null, "onset_of_direct_absorption_at_1_per_μm_eV": 1.55, "onset_above_band_gap_eV": 0.06, "onset_of_direct_absorption_at_10_per_μm_eV": 3.38, "direct_absorption_at_589_nm_per_μm": 0, "efficiency_of_an_ideal_solar_cell_0.5_μm_thick_by_direct_absorption_percent": 11.5}, "structure": {"cell": {"a": 10.306, "c": 9.927}, "sites": [["La", "18f", 0.0478, 0.2557, 0.649], ["Os", "3a", 0, 0, 0], ["O", "18f", 0.0374, 0.2279, 0.4048], ["O", "18f", 0.0411, 0.1761, 0.8944]], "relaxed_in": "r²SCAN", "starting_structure": "a calculated one from the Open Quantum Materials Database"}, "ground_state": {"method": "r²SCAN", "program": "dft", "energy_above_hull_meV_per_atom": 3, "magnetic_order": "ferromagnetic", "kind_of_order_is_decided_in_this_method": false}, "notes_on_the_results": {"notes": ["Every transition is moved up by 1.16 eV, which makes the least direct gap 1.52 eV, as in HSE06. The band gap in HSE06 is 1.49 eV, and without phonons nothing is absorbed between the two.", "The transition across r²SCAN's least direct gap, at the zone-boundary point k = (0.5, 0, 0.5), is forbidden or nearly so: its Kane energy 2|p|²/m is under 0.01 eV. No transition at that point up to 3.0 eV higher has a mean Kane energy of 1 eV.", "The polarisations' onsets lie close together: their spread, from where one reaches 1 per μm to where all do, is 0.07 eV.", "Up to 9 eV, the mean ε₂, smoothed by 0.1 eV, has peaks of 1.1 at 1.7 eV, 3.5 at 4.4 eV and 5.0 at 7.9 eV.", "The mean index rises by 0.1802 from 656 to 486 nm, for an Abbe number of 6.5, which doesn't count, since the crystal absorbs at or near those wavelengths.", "Sunlight (AM1.5G) offers 29.5 mA/cm² above the band gap of 1.49 eV, of which a film 500 nm thick on a mirror, with no reflection at its front, absorbs 10.8. With only the radiative loss of a perfect absorber with that gap, a film's efficiency would be 11.5%. That is as uncertain as the absorption near the edge.", "The shift exceeds the gap that it corrects, so the strength of the absorption near the edge is uncertain. Where that absorption is strong, the index is uncertain too, even at long wavelengths. In a magnet one shift for all transitions is crude, and those within an ion's own shell, which colour many such crystals, are missing. Its magnetic order, with its orbitals, has less symmetry than the given structure, and so adds to any difference between polarisations. Domains, or warmth, would average that part out. If p, d or f levels of Os form a band edge, spin–orbit coupling mixes them, which can brighten a weak or forbidden transition, though not one that parity forbids. r²SCAN misplaces the f levels of La, so the transitions from or to them are unreliable.", "The order of its spins splits polarisations that the given structure makes alike, so the spread of the onsets is unsure, and the birefringence may owe something to that order.", "HSE06 can hold up moments and open a false gap in a compound of a 4d or 5d metal that is really a metal, as many ruthenates and molybdates are.", "The remaining notes are on the crystal's structure and ground state.", "The magnetic order is undecided, since the lowest states are too close to rank with confidence.", "A distortion to a lower symmetry strains the crystal by up to 0.5% and shifts atoms by up to 0.05 Å, which is averaged out in the structure that is given.", "Without a U, the gap in r²SCAN of a compound with moments on an open d shell can be several times too narrow."]}, "run_times": {"this_property": ["HSE06 single point with band energies (19 atoms, 3×3×3 k-mesh, bands at 8 k-points, spin-polarised): 70 s on 16 vCPUs (AMD EPYC).", "r²SCAN single point with independent-particle optics (19 atoms, 144 k-points, 72-point k-mesh for the optics, 218 bands, k·p interpolation between the k-points, spin-polarised): 82 s on 16 vCPUs (AMD EPYC).", "r²SCAN single point with independent-particle optics (19 atoms, 144 k-points, 1 k-point for the optics, 100 empty bands, spin-polarised): 96 s on 16 vCPUs (AMD EPYC).", "Together these used 66 vCPU-minutes."]}}